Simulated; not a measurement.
{"formula": "MnRhCuSn", "space_group": "F-43m", "property": "Mössbauer parameters", "of": {"nucleus": "119Sn"}, "method": {"name": "r²SCAN", "program": "dft", "known_error": "In our tests its isomer shifts missed 27 measured ones by 0.12 mm/s on average, and its splittings were typically a quarter off, and too large for tin(II)."}, "notes": ["The parameters are for atoms at rest. Velocities are for the γ ray of 23.87 keV.", "The hyperfine field rests on the calculated magnetic order, leaves out its orbital and dipolar parts, and isn't given as a value. At Sb in Pd₂MnSb it was 15% too large (Phys. Rev. C 13, OSTI 7362589).", "The isomer shift is against CaSnO₃ or SnO₂, from the density at the nucleus by a straight line that is fitted to the measured shifts of 27 sites. How well it ranks similar crystals hasn't been tested.", "The values leave out spin–orbit coupling.", "The remaining notes are on the crystal's structure and ground state.", "r²SCAN can give a metal moments that are too large, or that the real one lacks, and can choose the wrong order."], "values": {"sites": {"Sn": {"isomer_shift_mm_per_s": 1.29, "quadrupole_splitting_mm_per_s": 0, "contact_hyperfine_field_T": null}}}, "structure": {"cell": {"a": 6.23}, "sites": [["Mn", "4a", 0, 0, 0], ["Rh", "4c", 0.25, 0.25, 0.25], ["Cu", "4d", 0.75, 0.75, 0.75], ["Sn", "4b", 0.5, 0.5, 0.5]], "relaxed_in": "r²SCAN", "starting_structure": "a calculated one from the Open Quantum Materials Database"}, "ground_state": {"method": "r²SCAN", "program": "dft", "energy_above_hull_meV_per_atom": 63, "magnetic_order": "ferromagnetic"}, "notes_on_the_results": {"notes": ["At Sn the calculation gives a contact hyperfine field of +11.2 T, counted as positive along the crystal's net spin moment.", "By Löwdin's projections, Sn's valence shell holds 1.39 s and 3.28 p electrons. These counts move charge from anions to cations, so they compare only between sites with like neighbours, and to about 0.03 electron. In a few test crystals an s electron was worth about +3.6 mm/s of shift, and a p electron −0.4."]}, "run_times": {"this_property": ["r²SCAN single point with electric field gradients (4 atoms, 25×25×25 k-mesh, spin-polarised): 1.8 min on 16 vCPUs (Intel Xeon).", "r²SCAN single point with electric field gradients (4 atoms, 19×19×19 k-mesh, spin-polarised): 3.2 min on 4 vCPUs (Intel Xeon).", "r²SCAN single point (4 atoms, 16×16×16 k-mesh, spin-polarised): 86 s on 4 vCPUs (Intel Xeon).", "Together these used 47 vCPU-minutes."]}}